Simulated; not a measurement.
{"formula": "SrCo2Br6", "space_group": "C2/c", "property": "magnetic ground state among collinear orders", "method": {"name": "r²SCAN+U+rVV10 (U = 2.3 eV on Co)", "program": "dft", "known_error": "On oxides and halides with a U in our tests, it told rightly whether a magnet has a net moment or is an antiferromagnet in 158 of 184, missed measured ordered moments by 0.3 μB on average, and gave an order to 10 of 11 that really have none. Its competing phases and elements may have used any of our builds. Put on one zero, their energies agreed within 0.13 meV per atom in nine of ten, but about one magnetic run in fifty ended in another state."}, "notes": ["The moments are spins alone, and a site's is that within a sphere whose radius is about 0.4 of its atom's shortest bond.", "A label such as Br1 counts that element's sites, in the structure's order.", "In our tests on five chlorides and bromides, the gap in r²SCAN with a U was up to 1.5 eV too narrow."], "caution": "Some of these results are doubtful; see the notes after them.", "structure": {"cell": {"a": 13.985, "b": 11.54, "c": 7.215, "beta": 109.73}, "sites": [["Sr", "4e", 0, 0.1593, 0.25], ["Co", "8f", 0.1953, 0.4329, 0.2288], ["Br", "8f", 0.1217, 0.0576, 0.6554], ["Br", "8f", 0.1232, 0.2716, 0.0264], ["Br", "8f", 0.1385, 0.3975, 0.5117]], "relaxed_in": "r²SCAN+U+rVV10 (U = 2.3 eV on Co)", "starting_structure": "a calculated one from the Alexandria database"}, "values": {"magnetic_order": "antiferromagnetic", "kind_of_order_is_decided_in_this_method": true, "net_moment_μB_per_formula_unit": 0.0, "site_moments_μB": {"Co": [2.59, -2.59], "Br1": [0.03, -0.03], "Br2": [0.05, -0.05]}, "list_of_orders": [{"order": "the ground state's order (spins opposed in all of the Co–Co pairs at 3.93 Å, half at 5.57 Å, all at 5.61 Å and none at 7.22 Å)", "energy_meV_per_magnetic_atom": -11.6}, {"order": "spins opposed in all of the Co–Co pairs at 3.93 Å, half at 5.57 Å, none at 5.61 Å and none at 7.22 Å", "energy_meV_per_magnetic_atom": -11.0}, {"order": "spins opposed in all of the Co–Co pairs at 3.93 Å, half at 5.57 Å, all at 5.61 Å and 1/3 at 7.22 Å", "energy_meV_per_magnetic_atom": -10.7}, {"order": "spins opposed in all of the Co–Co pairs at 3.93 Å, half at 5.57 Å, none at 5.61 Å and 1/3 at 7.22 Å", "energy_meV_per_magnetic_atom": -10.7}, {"order": "parallel spins", "energy_meV_per_magnetic_atom": 0}]}, "ground_state": {"method": "r²SCAN+U+rVV10", "program": "dft", "energy_above_hull_meV_per_atom": 77}, "notes_on_the_results": {"notes": ["By their coarse meshes of k-points, the list's energies can be several meV off.", "The crystal's relaxation moved far from the starting structure.", "Spins are opposed in all of the Co–Co pairs at 3.93 Å and in half at 5.57 Å. The spins form alternating (001) layers, 3.4 Å apart.", "This is the lowest state found from 16 collinear starts. The list's distances and energies, per Co, are from rougher runs with fewer k-points, on the structure relaxed from parallel spins. With the full k-points, and relaxed only where that promised a gain, this state lies 11.5 meV per Co below parallel spins. Relaxing this order promised next to no gain, so its structure is the one to which the parallel start relaxed. The list leaves out further states, from −6.1 up.", "The electrons with a U may settle in several states, and this is the lowest that a search found in this cell."]}}